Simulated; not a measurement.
{"property": "XPS core-level shifts at a defect", "host": "zinc-blende InP", "formula": "InP", "space_group": "F-43m", "defect": "C on a site of P next to P on a site of In", "symbol": "C_P–P_In(+1)", "charge": 1, "series": ["Core-level shifts of C in zinc-blende InP", "Core-level shifts of the host's atoms around a guest on a site of P next to P on a site of In in zinc-blende InP"], "method": "Every value is calculated by DFT, and not measured, in the plane-wave PAW program VASP 6.6.1. The cell has 216 sites, on a lattice from r²SCAN in our DFT code, with one mean-value k-point, a cutoff of 410 eV and the PAW files C, In and P_GW. The In that gets a hole has In_d instead, whose d shell is in the valence, both with the hole and without, but not in the relaxation or the table of atoms. The start is the lowest state of this charge in an earlier search of many sites, shapes and spins, in r²SCAN and HSE06. Its relaxation is in the meta-GGA r²SCAN, as a closed shell. That state's bonds, charges and core levels are used to choose at most three atoms, within 5.5 Å of the defect. On that structure, r²SCAN, the screened hybrid HSE06 and the GGA PBEsol give each one's binding energy as the difference of two total energies (ΔSCF), without and with a whole core hole. Its electron leaves the cell, the valence electrons relax, and the atoms and the other core electrons are held. The hole has no spin, and there is no spin–orbit coupling. Such an energy holds a constant of the PAW file, so only its shift is given, from a reference in the same supercell. Our own code aligns each cell with the perfect one by its far atoms' core levels, and takes out the potential of a charged defect's images, as Kumagai and Oba's point charges (Phys. Rev. B 89, 195205) in the crystal's calculated static permittivity. Bader charges are from critic2, with the smooth valence density summed in the whole density's basins, so they can differ from all-electron ones. The warm-ups start from neutral atoms' density, which in a charged cell draws a harmless warning from VASP's mixer (BRMIX).", "definitions": "A positive shift is to a higher binding energy. It's that between two peaks of one sample, with one Fermi level, in the limit of few defects. A defect that moves the Fermi level also moves all the peaks together, which isn't counted. A charged defect's own potential is counted, with no screening by free carriers or by a nearby defect of the other sign. The initial-state part is from the Kohn–Sham core level in the ground state, and the screening part is the rest, which is negative where the electrons screen the hole better than at the reference. The final state is the one that an SCF with a closed shell reached, and there are no satellites, widths or intensities. Few atoms lie beside a dilute defect, so a shift doesn't show that its peak could be seen. A small v is a vacancy.", "lab_check": "This method missed its lab check, whose mark was a mean miss of 25%. On 36 shifts of a host's atom with one or two known bonds changed, r²SCAN's mean miss was 0.63 eV, or 56% of the measured shifts' mean size (59% in HSE06 and 52% in PBEsol). Of the 34 that were measured at 0.3 eV or more, it gave 33 the right sign and 1 almost no shift, but it gave the smaller shift of Si–H in silicon the wrong sign. All are lines of O, C, Si, Ge or As, so no metal's line was checked, and none was measured at a lone defect in a bulk crystal. They are of the same bond at a surface, at an interface or in a film, where its strain, screening and charge differ. Our shift was too large in 13 of the 14 where our defect was charged (mostly O–H), and too small in 15 of the 22 where it was neutral. On 6 shifts between two forms of a guest, mostly in heavily doped or implanted samples, r²SCAN's mean miss was 2.55 eV (89%), with every sign right. Most of that miss is from two shifts in SiO₂ between forms of opposite charge, which it made about 2.5 times too large.", "known_error": "In our tests in r²SCAN, a cell about twice as large moved 35 shifts at 16 charged defects by a mean 0.02 eV (1.5% of their mean size) and at most 0.08, and 12 shifts at 6 neutral ones by a mean 0.04 eV (6%) and at most 0.15, at a deep defect in silicon. A cutoff of 600 eV with harder PAW files for the light elements moved 20 shifts by a mean 0.01 eV (0.7%). Like atoms' core levels in the perfect cells differ by up to 0.04 eV, and mostly by under 0.01, so a shift of under 0.1 eV means little. Searching 61 defects again, with three times the random moves, found a lower state at 7 of their 183 stable charges (4%).", "notes": ["With one k-point, atoms that should be alike beside a deep defect in silicon can differ in their places and shifts, and the most shifted of them is the one given. This host's narrow gap probably gives it the same error.", "In our tests on a few gas molecules, the frozen core of this PAW file for P made P 2p shifts about 8% larger than all-electron ΔSCF's in PySCF."], "lines": [{"line": "C 1s", "atom": "C1", "which": "the defect's own C", "neighbours_in_r²SCAN": "1 P at 1.78 Å and 3 In at 2.36 Å", "against": "the line of C_P(-1) in the same crystal", "shift_eV": {"r²SCAN": 1.34, "HSE06": 1.33, "PBEsol": 1.22}, "agreement_between_methods": "The three methods agree on the sign. They span 0.12 eV, or 9% of their mean size.", "parts_in_r²SCAN_eV": {"initial_state": 1.22, "screening": 0.12}, "alignment_and_images_included_in_r²SCAN_eV": 0.32, "reference_sites_in_r²SCAN": [{"neighbours": "4 In at 2.23 Å", "Bader_charge_e": -1.15}]}, {"line": "P 2p", "atom": "P2", "which": "part of the defect itself, on no site of P's own or sharing one", "neighbours_in_r²SCAN": "1 C at 1.78 Å and 3 P at 2.30 Å", "against": "the line of P in the perfect crystal", "shift_eV": {"r²SCAN": 3.41, "HSE06": 3.48, "PBEsol": 3.05}, "agreement_between_methods": "The three methods agree on the sign. They span 0.43 eV, or 13% of their mean size.", "parts_in_r²SCAN_eV": {"initial_state": 3.2, "screening": 0.21}, "alignment_and_images_included_in_r²SCAN_eV": 0.12, "reference_sites_in_r²SCAN": [{"neighbours": "4 In at 2.56 Å", "Bader_charge_e": -0.82}]}, {"line": "In 3d", "atom": "In6", "which": "the In whose bonds the defect changes most, or one of several such, which is on or near a site of its own, 2.4 Å from the nearest part of the defect", "neighbours_in_r²SCAN": "1 C at 2.36 Å and 3 P at 2.57 to 2.63 Å", "against": "the line of In in the perfect crystal", "shift_eV": {"r²SCAN": 0.3, "HSE06": 0.31, "PBEsol": 0.28}, "agreement_between_methods": "The three methods agree on the sign. They span 0.03 eV, or 10% of their mean size.", "parts_in_r²SCAN_eV": {"initial_state": 0.29, "screening": 0.01}, "alignment_and_images_included_in_r²SCAN_eV": 0.12, "reference_sites_in_r²SCAN": [{"neighbours": "4 P at 2.56 Å", "Bader_charge_e": 0.82}]}], "structure_in_r²SCAN": {"shape": "One C lies 0.43 Å from a 4-fold site of P, with 1 P at 1.78 Å and 3 In at 2.36 Å. One P lies 0.35 Å from a 4-fold site of In, with 1 C at 1.78 Å and 3 P at 2.30 Å. Those two atoms are 1.78 Å apart.", "largest_force_eV_per_Å": 0.02, "triplet_above_the_closed_shell_at_this_structure_and_k_point_eV": 1.35, "references": {"C_P(-1)": "One C lies on a 4-fold site of P, with 4 In at 2.23 Å."}, "primitive_cell_Å": ["2.9534 -2.9534 0.0000", "-2.9534 0.0000 -2.9533", "2.9534 2.9534 0.0000"], "supercell_matrix": [[-3, -6, -3], [-3, 0, 3], [-3, 0, -3]], "nearest_image_Å": 17.7}, "run_times": ["r²SCAN relaxation in VASP, with core levels and a triplet's single point, 2 runs (216 atoms): 1,358 to 2,398 s each on 16 vCPUs (AMD EPYC).", "r²SCAN relaxation of the perfect cell in VASP, with core levels (216 atoms): 463 s on 16 vCPUs (Intel Xeon).", "r²SCAN single point in VASP, and its Bader charges in critic2, 3 runs (216 atoms): 436 to 872 s each on 16 vCPUs (AMD EPYC).", "r²SCAN single points without a core hole and with each, in VASP, from a semilocal warm-up, 5 runs (216 atoms): 1,236 to 3,713 s each on 16 vCPUs (AMD EPYC, Intel Xeon).", "HSE06 single point without a core hole, in VASP, from a semilocal warm-up, 5 runs (216 atoms): 1,694 to 2,753 s each on 16 vCPUs (AMD EPYC, Intel Xeon).", "HSE06 single point with a core hole, in VASP, from a semilocal warm-up, 6 runs (216 atoms): 1,967 to 3,296 s each on 16 vCPUs (AMD EPYC, Intel Xeon).", "PBEsol single points without a core hole and with each, in VASP, from a semilocal warm-up, 5 runs (216 atoms): 497 to 1,009 s each on 16 vCPUs (AMD EPYC, Intel Xeon).", "PBEsol single point without a core hole, in VASP, from a semilocal warm-up (216 atoms): 196 s on 16 vCPUs (Intel Xeon)."]}